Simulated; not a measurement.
{"formula": "CaMgSi2O6", "space_group": "C2/c", "property": "relaxed structure and ground state", "method": {"name": "vdW-DF-cx", "program": "VASP 6.6.1", "in_general": "The crystal is relaxed with density functional theory in VASP, a plane-wave PAW code, using vdW-DF-cx, a nonlocal van der Waals functional, with spin. DFT starts from a learned potential's guess (PET-MAD or PET-OMat) where that lies near the starting structure, and from the starting structure too where the guess goes far. A few collinear magnetic orders are tried wherever a moment survives, and the relaxation keeps the starting symmetry unless such an order lowers it. All this is at 0 K, for perfectly ordered crystals, without zero-point energy, spin–orbit coupling or a Hubbard U. VASP gives the energies, forces and stresses, and our own optimiser moves the atoms and the cell, with the stress corrected for the finite cutoff."}, "values": {"volume_Å3_per_atom": 11.04, "density_g_per_cm3": 3.26, "formation_energy_eV_per_atom": -3.048, "band_gap_eV": 5.19, "least_direct_gap_eV": 5.19, "magnetic_order": "none"}, "structure": {"cell": {"a": 9.783, "b": 8.904, "c": 5.268, "beta": 105.77}, "sites": [["Ca", "4e", 0, 0.1979, 0.25], ["Mg", "4e", 0, 0.591, 0.25], ["Si", "8f", 0.2136, 0.0945, 0.769], ["O", "8f", 0.115, 0.4112, 0.1429], ["O", "8f", 0.1382, 0.2523, 0.6758], ["O", "8f", 0.1479, 0.0196, 0.0047]], "relaxed_in": "vdW-DF-cx", "starting_structure": "a measured one from the Crystallography Open Database", "before_relaxation": {"space_group": "C2/c", "cell": {"a": 9.74, "b": 8.917, "c": 5.25, "beta": 105.87}, "sites": [["Ca", "4e", 0, 0.1985, 0.25], ["Mg", "4e", 0, 0.5919, 0.25], ["Si", "8f", 0.2138, 0.0932, 0.7706], ["O", "8f", 0.1155, 0.4131, 0.1419], ["O", "8f", 0.1391, 0.2502, 0.6822], ["O", "8f", 0.1493, 0.0174, 0.0046]]}}, "measured": ["Measured at an unlisted temperature: a = 9.740 Å, b = 8.917 Å, c = 5.250 Å and β = 105.87° (Thompson and Downs, American Mineralogist, 2007; COD 1000007). The relaxed volume is 0.7% larger. In the measured cell, the relaxed fractional coordinates put every atom within 0.04 Å of its measured place."], "notes_on_the_results": {"notes": ["Relaxed CaMgSi₂O₆: space group C2/c, 20 atoms in the primitive cell, 11.04 Å³ per atom, 3.26 g/cm³", "Neighbours: Ca has 8 O at 2.33 to 2.70 Å. Mg has 6 O (2 at 2.05, 2 at 2.07 and 2 at 2.12 Å) [MgO₆ octahedron, angles 82 to 94°]. Si has 4 O at 1.60 to 1.70 Å [SiO₄ tetrahedron, angles 103 to 118°]. O1 has 1 Si at 1.61 Å, 2 Mg at 2.07 and 2.12 Å and 1 Ca at 2.35 Å. O2 has 1 Si at 1.60 Å, 1 Mg at 2.05 Å and 1 Ca at 2.33 Å. O3 has 2 Si at 1.68 and 1.70 Å (135° apart) and 2 Ca at 2.57 and 2.70 Å. The shortest Mg–Mg distance is 3.09 Å, Ca–Si 3.10 Å, Si–Si 3.13 Å, Mg–Si 3.23 Å and Ca–Mg 3.24 Å.", "Formation energy: −3.048 eV per atom, from fcc Ca (space group Fm-3m), hcp Mg (space group P6_3/mmc), Si (space group Fd-3m) and O₂ molecules.", "Magnetism: no moments survive from a start with parallel spins.", "Band gap (vdW-DF-cx): 5.19 eV, direct, at Γ."]}, "run_times": {"this_calculation": ["VASP, vdW-DF-cx single point, 2 runs (20 atoms): 54 s (24 k-points, spin-polarised, light settings) and 1.7 min (90 k-points) on 32 vCPUs.", "The learned potential PET-OMat, finite-difference Hessian to precondition DFT's relaxation (20 atoms): 12 s on 4 vCPUs (AMD EPYC).", "VASP, vdW-DF-cx relaxation (20 atoms, 24 k-points, 4 steps): 2.1 min on 32 vCPUs (AMD EPYC).", "VASP, vdW-DF-cx single point with band energies (20 atoms, 45 k-points, bands at 111 k-points): 3.0 min on 32 vCPUs (AMD EPYC).", "Together these used 4.1 vCPU-hours."]}}